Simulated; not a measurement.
{"formula": "BaHfF6", "space_group": "Cmme", "property": "Seebeck coefficient against doping and temperature", "of": {"carriers": "holes"}, "method": {"name": "Boltzmann equation at a constant relaxation time, on HSE06's bands with spin–orbit coupling, as our own script fitted them to its levels and r²SCAN's", "program": "The DFT code and BoltzTraP2 26.3.1", "known_error": "In our only tests with gaps over 1 eV in r²SCAN, on three oxides and TiCoSb, whose gaps reach 2.2 eV, it fell short of all 14 measured coefficients, typically by a third."}, "notes": ["BoltzTraP2 interpolated the bands from 93 k-points that symmetry leaves distinct, and misses further points near the edges by about 2 meV.", "Each mass is that of one parabolic band with as many holes and the same conductivity or Seebeck coefficient.", "The values without an axis are for grains of all orientations side by side.", "While one sign of carrier conducts, the coefficient depends on how the relaxation time changes with energy, and not on its length. The second set of values has scattering in proportion to the density of states, which in doped crystals missed measurements by more, nearly always falling short, and sometimes had the wrong sign.", "Doping only moves the Fermi level in the static crystal's bands, which is crude at 10²¹ per cm³. Phonon drag and polarons are left out, and whether the crystal can be so doped or so heated isn't calculated.", "The remaining notes are on the crystal's structure and ground state.", "The gap of a halide in r²SCAN is typically 25 to 35% too narrow, by our tests.", "With spin–orbit coupling a gap in r²SCAN is usually too narrow, so it needn't be nearer the real one than the gap without."], "caution": "Some of these results are doubtful; see the notes after them.", "values": {"net_doping_per_cm3": [1e+18, 1e+19, 1e+20, 1e+21], "seebeck_coefficient_microvolt_per_K": {"300 K": [673, 476, 284, 123], "600 K": [782, 584, 387, 199], "900 K": [841, 643, 445, 251]}, "seebeck_coefficient_with_scattering_by_density_of_states_microvolt_per_K": {"300 K": [579, 382, 193, 52], "600 K": [698, 500, 303, 120], "900 K": [766, 567, 369, 176]}, "seebeck_coefficient_by_axis_microvolt_per_K": {"a": {"300 K": [674, 476, 284, 117], "600 K": [769, 570, 373, 182], "900 K": [823, 624, 426, 231]}, "b": {"300 K": [664, 467, 279, 163], "600 K": [830, 632, 436, 254], "900 K": [890, 692, 494, 300]}, "c": {"300 K": [677, 480, 290, 144], "600 K": [824, 625, 429, 246], "900 K": [885, 687, 489, 295]}}, "conductivity_over_relaxation_time_1e18_per_ohm_m_s": {"300 K": [0.01, 0.1, 0.97, 7.8], "600 K": [0.0059, 0.059, 0.58, 5.1], "900 K": [0.0037, 0.037, 0.37, 3.4]}, "conductivity_over_relaxation_time_by_axis_1e18_per_ohm_m_s": {"a": {"300 K": [0.025, 0.24, 2.4, 19], "600 K": [0.014, 0.14, 1.3, 11], "900 K": [0.0079, 0.079, 0.78, 7.1]}, "b": {"300 K": [0.0022, 0.022, 0.2, 1.5], "600 K": [0.0015, 0.015, 0.15, 1.4], "900 K": [0.0012, 0.012, 0.12, 1.2]}, "c": {"300 K": [0.0036, 0.036, 0.35, 2.8], "600 K": [0.0026, 0.026, 0.25, 2.4], "900 K": [0.002, 0.02, 0.2, 1.9]}}, "fermi_level_below_the_valence_band_top_eV": {"300 K": [-0.13, -0.07, -0.01, 0.07], "600 K": [-0.35, -0.23, -0.11, 0.02], "900 K": [-0.6, -0.42, -0.24, -0.06]}, "conductivity_mass_in_electron_masses": {"300 K": [2.8, 2.8, 2.9, 3.6], "600 K": [4.8, 4.8, 4.8, 5.5], "900 K": [7.6, 7.6, 7.7, 8.3]}, "seebeck_mass_in_electron_masses": {"300 K": [4.0, 4.0, 4.2, 4.7], "600 K": [4.7, 4.7, 4.7, 4.7], "900 K": [4.9, 4.9, 4.9, 4.9]}, "highest_power_factor_over_relaxation_time_1e10_W_per_m_K2_s": {"300 K": 12, "600 K": 20, "900 K": 21}, "doping_at_that_power_factor_per_cm3": {"300 K": 7e+20, "600 K": 1e+21, "900 K": 1e+21}, "seebeck_coefficient_at_that_power_factor_microvolt_per_K": {"300 K": 149, "600 K": 199, "900 K": 251}, "gap_of_these_bands_eV": 9.44}, "structure": {"cell": {"a": 7.578, "b": 11.487, "c": 5.459}, "sites": [["Ba", "4g", 0, 0.25, 0.4375], ["Hf", "4a", 0.25, 0, 0], ["F", "8m", 0, 0.0656, 0.1571], ["F", "16o", 0.1922, 0.1259, 0.7525]], "relaxed_in": "r²SCAN", "starting_structure": "a calculated one from the Materials Project"}, "ground_state": {"method": "r²SCAN", "program": "dft", "energy_above_hull_meV_per_atom": 9, "magnetic_order": "none"}, "notes_on_the_results": {"notes": ["The bands are r²SCAN's, corrected by a fit to HSE06's own levels at 50 k-points. Near the edges the fit misses a point that is left out of it by about 9 meV, on average.", "The bands have a gap of 9.44 eV, against a gap of 7.92 eV in r²SCAN with spin–orbit coupling.", "Within 0.3 eV of their top, the valence bands have maxima at Γ (one valley), at the zone-boundary point k = (0, 1, 0.5) (one valley, 0.07 eV lower), at Γ (one valley, 0.11 eV lower), at the zone-boundary point k = (0, 1, 0.5) (one valley, 0.13 eV lower) and further off at other points. Here k is in the reciprocal axes of the conventional cell. Valleys with a barrier of under 15 meV between them count as one.", "The highest power factor is sought among the dopings of 10¹⁷ to 10²¹ per cm³ that give the coefficient the carriers' own sign, and leave the Fermi level within 0.5 eV of the gap. At 600 and 900 K it is still rising at one of those limits.", "The remaining notes are on the crystal's structure and ground state.", "The crystal lies 9 meV per atom above another structure of this formula, one built by analogy with a form of BaZrF₆, in space group P2_1/c."]}, "run_times": {"this_property": ["r²SCAN+SOC single point with band energies, 4 runs (16 atoms, 48 k-points): from 11 s (bands at 8 k-points) to 49 s (bands at 83 k-points) on 16 vCPUs (AMD EPYC), summing to 93 s.", "Gaussian-process model of a hybrid's correction to the bands, 4 runs: 1 to 3 s each on 4 vCPUs, summing to 9 s.", "HSE06+SOC single point with band energies, 6 runs (16 atoms, 3×3×3 k-mesh, light settings): from 50 s (bands at 6 k-points) to 1.8 min (bands at 9 k-points) on 32 vCPUs, summing to 6.6 min.", "BoltzTraP2, band interpolation and Boltzmann transport (16 atoms, 24 bands, 93 irreducible k-points): 7 s on 4 vCPUs (AMD EPYC).", "BoltzTraP2, band interpolation and search for valleys (16 atoms, 24 bands, 93 irreducible k-points): 3 s on 4 vCPUs (AMD EPYC).", "Together these used 4.0 vCPU-hours."]}}